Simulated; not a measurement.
{"formula": "Y2PdAu3Ge4", "space_group": "P-4m2", "property": "orbital make-up of the electronic states", "method": {"name": "r²SCAN, with Löwdin's projections of the states", "program": "our DFT code", "known_error": "In our tests on 61 crystals, our DFT code and VASP agreed within 0.05 eV on a centre and 1 point on a share nine times in ten, but another choice of orbitals often changes a share by 10 to 60% of itself, and typically moves a centre by 0.1 eV, or by 0.3 for an early metal's d and 0.7 for a metal's p."}, "notes": ["Our DFT code projects the states on free atoms' orbitals, made orthogonal by Löwdin's method, and our own script averages over energy, so counts and shares are approximate.", "A shell's centre is the mean energy of the middle 80% of its filled states, over all its element's atoms, and its marks are the means around their 10% and 90% points. Its count includes its share of the bonds, so a formally empty shell has one too.", "Energies are from the Fermi level, and states are counted down to −12 eV, or −17 for Y 4d, Ge 4s and Ge 4p. A shell may have gaps between its marks, so its centre is a mean and needn't be a level. Weight in a distant band can pull a mark far out, and the centre too.", "Densities of states are of both spins, and are converged to about 5%, except beside narrow peaks and in dips. Those at the Fermi level are averaged over about 0.1 eV, so beside a steep edge they take in its tail.", "The rest of the states lies in shells that aren't named, such as most elements' outer s, or in no orbital, as between the atoms. Most metals' empty p shells aren't projected on, so their neighbours' counts and shares take in part of that weight.", "The d shell of Y is wide enough to take in part of the neighbours' states, so its weight in the filled states and at the Fermi level can be too high.", "These states are calculated without spin–orbit coupling, which would split Au 5d."], "values": {"filled_shells": {"Y 4d": {"electrons_per_atom": 2.0, "centre_eV": -2.68, "lower_mark_eV": -7.9, "upper_mark_eV": -0.4}, "Pd 4d": {"electrons_per_atom": 9.3, "centre_eV": -3.38, "lower_mark_eV": -5.3, "upper_mark_eV": -1.5}, "Au 5d": {"electrons_per_atom": 9.5, "centre_eV": -5.64, "lower_mark_eV": -6.8, "upper_mark_eV": -3.7}, "Ge 4s": {"electrons_per_atom": 1.5, "centre_eV": -8.94, "lower_mark_eV": -11.4, "upper_mark_eV": -2.6}, "Ge 4p": {"electrons_per_atom": 3.0, "centre_eV": -3.77, "lower_mark_eV": -7.3, "upper_mark_eV": -0.7}}, "states_at_the_fermi_level_per_eV_per_atom": 0.35, "mean_states_per_eV_per_atom_in_ranges_from_the_fermi_level": {"−1.5 to 0 eV": 0.46, "−0.3 to 0 eV": 0.37, "0 to 0.3 eV": 0.36, "0 to 1.5 eV": 0.3}, "shares_at_the_fermi_level_percent": {"Ge 4p": 38, "Y 4d": 29, "Au 5d": 9, "Pd 4d": 8, "Ge 4s": 6, "the rest": 9}, "states_at_the_fermi_level_per_eV_per_atom_of_its_element": {"Y 4d": 0.52, "Pd 4d": 0.29, "Au 5d": 0.1, "Ge 4s": 0.056, "Ge 4p": 0.34}}, "structure": {"cell": {"a": 4.2, "c": 11.084}, "sites": [["Y", "2g", 0, 0.5, 0.2301], ["Pd", "1a", 0, 0, 0], ["Au", "1b", 0.5, 0.5, 0], ["Au", "2g", 0, 0.5, 0.6453], ["Ge", "1c", 0.5, 0.5, 0.5], ["Ge", "1d", 0, 0, 0.5], ["Ge", "2g", 0, 0.5, 0.8679]], "relaxed_in": "r²SCAN", "starting_structure": "a calculated one from the Alexandria database"}, "ground_state": {"method": "r²SCAN", "program": "our DFT code", "energy_above_hull_meV_per_atom": 80, "magnetic_order": "none"}, "notes_on_the_results": {"notes": ["Within 1.5 eV of the Fermi level the density of states, per eV and atom and averaged over about 0.1 eV, is highest (0.61) at −1.00 eV. Within 1.5 eV of the Fermi level it is lowest (0.13) at +0.95 eV."]}, "run_times": {"this_property": ["Our DFT code, r²SCAN single point with density of states (10 atoms, 324 k-points, 1,536-point k-mesh for the density of states): 33 s on 16 vCPUs (AMD EPYC)."]}}